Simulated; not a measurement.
{"formula": "Ca2TeSe", "space_group": "R-3m", "property": "effective masses", "method": {"name": "r²SCAN+rVV10 without spin–orbit coupling or phonons, as the bare bands' conductivity masses, averaged over each edge's carriers at 300 K", "program": "The DFT code and BoltzTraP2 26.3.1", "known_error": "In our tests against HSE06 with spin–orbit coupling, r²SCAN's mean masses were 8% off for the electrons of 12 semiconductors and 13% off for the holes of nine, which were mostly too light."}, "notes": ["A carrier's mass is the harmonic mean over directions.", "The distance to the next band is the least at one k-point, among the states within 0.1 eV of the edge.", "Spin–orbit coupling on its heavy atoms can change the masses markedly.", "Spin–orbit coupling splits a degenerate valence top, and can make the holes' density-of-states mass lighter.", "Coordinates of k are in the reciprocal axes of the conventional cell.", "The remaining notes are on the crystal's structure and ground state.", "The gap in r²SCAN+rVV10 is typically 20 to 30% too narrow, by our tests.", "With spin–orbit coupling a gap in r²SCAN+rVV10 is usually too narrow, so it needn't be nearer the real one than the gap without."], "structure": {"cell": {"a": 4.328, "c": 21.281}, "sites": [["Ca", "6c", 0, 0, 0.2445], ["Te", "3a", 0, 0, 0], ["Se", "3b", 0, 0, 0.5]], "relaxed_in": "r²SCAN+rVV10", "starting_structure": "a calculated one from the Alexandria database"}, "values": {"electron_mass_mₑ": 0.38, "electron_masses_by_direction_mₑ": {"in the ab plane": 0.38, "along c": 0.39}, "electron_density_of_states_mass_mₑ": 0.98, "effective_density_of_conduction_states_at_300_K_per_cm3": 2.5e+19, "conduction_bottom_at": "zone-boundary point k = (0, 0.5, 1)", "distance_to_the_next_conduction_band_eV": 2.15, "hole_mass_mₑ": 0.61, "hole_masses_by_direction_mₑ": {"in the ab plane": 0.51, "along c": 0.97}, "hole_density_of_states_mass_mₑ": 0.96, "effective_density_of_valence_states_at_300_K_per_cm3": 2.4e+19, "valence_top_at": "Γ", "distance_to_the_next_valence_band_eV": 0.0}, "ground_state": {"method": "r²SCAN+rVV10", "program": "dft", "energy_above_hull_meV_per_atom": 21, "magnetic_order": "none"}, "notes_on_the_results": {"notes": ["Two bands meet at the valence top."]}, "run_times": {"this_property": ["r²SCAN+rVV10 single point with band energies, 6 runs (4 atoms, 108 k-points): from 8 s (bands at 58 k-points) to 14 s (bands at 189 k-points) on 4 vCPUs (AMD EPYC), summing to 66 s.", "BoltzTraP2, band interpolation and Boltzmann transport (4 atoms, 4 bands, 712 irreducible k-points): 27 s on 4 vCPUs (Intel Xeon).", "Together these used 6.2 vCPU-minutes."]}}